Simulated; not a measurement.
{"material": "amorphous Al₀.₇Er₀.₃O₁.₅ on GaAs", "family": "amorphous insulators on silicon, germanium and other cubic channels", "design": {"channel": "GaAs", "host": "Al", "guest": "Er", "share": 0.3, "nitrogen": 0}, "what": "one cell of amorphous Al₀.₇Er₀.₃O₁.₅", "formula": "Al32Er14O69", "method": "Quenched from the melt with the learned potential PET-MAD, which also gave the vibrations, and relaxed with its cell in r²SCAN (our DFT code). The gap with vibrations is from one snapshot, so its difference from the gap at rest is noisy. A gap is at Γ. It passes over one filled level for every 20 anions, and up to as many empty ones that are spread over fewer than ten atoms. Our DFT code is version 0.2.0, and VASP is version 6.6.1, in our patched build r10. PET-MAD gives forces in two ways, as the gradient of its energy and by a quicker direct prediction, which needn't agree with it. This cell was quenched with the gradient, and the glasses in the method's own check against measurements with the direct forces. The optical permittivity is from r²SCAN in VASP.", "check_against_measurements": {"summary": "This method failed its check, against internal photoemission from one group on 12 channels and photoemission from seven groups on silicon. Between channels, a change in the insulator's conduction edge over the channel's valence edge was 0.68 eV off (root mean square), where 0.5 was allowed and predicting no change gives 0.70. A change of insulator was 0.69 eV off for electrons, against 0.64, and 0.87 for holes, against 0.92. Without silica, both were about twice as far off as predicting no change. Against internal photoemission, the conduction edges of insulators other than silica lay 0.5 eV too low on silicon, on average, and 0.5 eV too high on germanium. Barriers for holes were 0.7 eV too high on average, and Al₂O₃'s and HfO₂'s on silicon 0.9 to 2.3 eV too high. Nine of the alloy channels weren't compared, SiGe among them. The channel's gap, which the barrier for electrons subtracts, is unchecked, as are the density, the permittivity and the bonds.", "properties": {}}, "known_limit": "Where our DFT code holds a lanthanide's 4f shell in the core, it uses pslibrary's PAW files with an added f projector. That projector was set by agreement with VASP, so a repeat in VASP isn't wholly independent.", "caveats": ["The learned potential treated Er as Y. DFT has Er with its 4f shell in the core, so the edges leave out any 4f levels.", "By our own rule, a cell is partly crystallised if its cations' strongest Bragg peak is over half a perfect crystal's. Glassy ones have 0.15 to 0.4 of it, and some lie between.", "The hybrid's gaps of these glasses can miss those of real films by about 2 eV either way. Silica's is 9.9 eV against a measured 8.9 (Afanas'ev and Stesmans, 2000)."], "quench_ps": 13.8, "partly_crystallised": false, "density_g_cm3": 5.076, "optical_permittivity_zz": 3.032, "gap_ev": {"r2scan": 4.264, "hse06": 5.283, "dielectric_dependent_pbe0": 6.776, "dielectric_dependent_pbe0_with_vibrations": 6.637}, "cations": {"Al": {"anions_around": 4.438, "median_bond_angstrom": 1.789}, "Er": {"anions_around": 6.429, "median_bond_angstrom": 2.267}}, "largest_force_left_ev_angstrom": 0.051, "structure_from_learned_potential": {"lattice_angstrom": [[11.313, 0.0, 0.0], [0.0, 11.313, 0.0], [0.0, 0.0, 11.313]], "sites_fractional": [["Er", 0.5197, 0.9798, 0.2638], ["Al", 0.5314, 0.0087, 0.5341], ["Al", 0.2926, 0.155, 0.884], ["Al", 0.9147, 0.3299, 0.767], ["Al", 0.21, 0.7593, 0.991], ["O", 0.2259, 0.2673, 0.4273], ["O", 0.7864, 0.3012, 0.6802], ["O", 0.3335, 0.4478, 0.3457], ["Al", 0.4194, 0.3782, 0.9718], ["Er", 0.3214, 0.8031, 0.727], ["O", 0.2071, 0.6203, 0.728], ["O", 0.7113, 0.197, 0.4162], ["Al", 0.8872, 0.3892, 0.984], ["O", 0.9377, 0.7419, 0.9614], ["O", 0.2985, 0.2807, 0.9696], ["O", 0.5226, 0.3357, 0.3072], ["O", 0.9229, 0.9298, 0.438], ["O", 0.7492, 0.3913, 0.0524], ["O", 0.6018, 0.7812, 0.306], ["Al", 0.5023, 0.0383, 0.7638], ["O", 0.4175, 0.8618, 0.4059], ["Al", 0.2535, 0.4765, 0.7748], ["Al", 0.916, 0.7525, 0.109], ["Al", 0.2222, 0.9317, 0.2016], ["O", 0.1607, 0.3046, 0.2116], ["O", 0.4054, 0.1654, 0.7734], ["Er", 0.5912, 0.2827, 0.735], ["O", 0.896, 0.4644, 0.8476], ["O", 0.607, 0.0805, 0.8941], ["Al", 0.4643, 0.4839, 0.2543], ["O", 0.1488, 0.8778, 0.0761], ["Al", 0.8923, 0.8462, 0.8547], ["Al", 0.979, 0.5424, 0.4735], ["O", 0.164, 0.1338, 0.5869], ["O", 0.4287, 0.6501, 0.2063], ["O", 0.4252, 0.9683, 0.6402], ["O", 0.3842, 0.4917, 0.8694], ["Er", 0.3431, 0.1999, 0.5735], ["O", 0.3031, 0.0245, 0.9688], ["Er", 0.1834, 0.4375, 0.0535], ["O", 0.7183, 0.9882, 0.272], ["Al", 0.6998, 0.5373, 0.0867], ["O", 0.1481, 0.6238, 0.0092], ["Al", 0.2731, 0.83, 0.4443], ["Al", 0.7194, 0.865, 0.3709], ["O", 0.709, 0.4192, 0.4632], ["O", 0.9849, 0.4337, 0.0946], ["O", 0.4611, 0.1027, 0.4249], ["O", 0.9107, 0.885, 0.1927], ["Al", 0.0931, 0.1626, 0.1923], ["Al", 0.4059, 0.9149, 0.0072], ["O", 0.3689, 0.7558, 0.9866], ["O", 0.0379, 0.6898, 0.4438], ["O", 0.6638, 0.9389, 0.4944], ["O", 0.2105, 0.8574, 0.5785], ["O", 0.5548, 0.328, 0.922], ["Al", 0.5978, 0.3033, 0.4363], ["Er", 0.0207, 0.8636, 0.5931], ["O", 0.0858, 0.4273, 0.471], ["O", 0.6073, 0.0978, 0.6518], ["O", 0.6414, 0.4796, 0.7058], ["O", 0.5979, 0.625, 0.0026], ["O", 0.0689, 0.1115, 0.0471], ["O", 0.0338, 0.2794, 0.6868], ["O", 0.8989, 0.4993, 0.3382], ["Er", 0.3741, 0.5251, 0.5342], ["O", 0.4995, 0.1363, 0.1529], ["O", 0.2871, 0.6738, 0.4134], ["Al", 0.6259, 0.9256, 0.9254], ["Al", 0.1343, 0.9816, 0.9443], ["Al", 0.7587, 0.4442, 0.6106], ["O", 0.2968, 0.389, 0.6536], ["O", 0.1799, 0.8426, 0.8601], ["O", 0.9696, 0.9745, 0.9047], ["O", 0.5067, 0.3188, 0.5615], ["O", 0.5592, 0.8701, 0.0595], ["O", 0.8845, 0.5286, 0.5915], ["Al", 0.0907, 0.269, 0.5278], ["Al", 0.8479, 0.0281, 0.2002], ["Al", 0.4605, 0.7182, 0.3467], ["Er", 0.3618, 0.2353, 0.2574], ["O", 0.4411, 0.6621, 0.67], ["O", 0.9495, 0.2199, 0.4772], ["O", 0.1355, 0.4373, 0.8667], ["Er", 0.8549, 0.2983, 0.3442], ["O", 0.3697, 0.9056, 0.1655], ["O", 0.9039, 0.2479, 0.9068], ["O", 0.9484, 0.7673, 0.7334], ["O", 0.3957, 0.4179, 0.1207], ["O", 0.7408, 0.8582, 0.8605], ["O", 0.6191, 0.5156, 0.213], ["O", 0.943, 0.1479, 0.2435], ["Al", 0.9701, 0.5449, 0.2052], ["Al", 0.1849, 0.4004, 0.3441], ["Al", 0.954, 0.8091, 0.3384], ["Er", 0.0367, 0.6131, 0.835], ["O", 0.8286, 0.618, 0.1368], ["O", 0.8162, 0.7448, 0.3748], ["O", 0.1701, 0.8398, 0.321], ["O", 0.1546, 0.1008, 0.8304], ["O", 0.4801, 0.9055, 0.8531], ["O", 0.8032, 0.0886, 0.0622], ["O", 0.5154, 0.5869, 0.4148], ["Al", 0.0694, 0.1261, 0.7059], ["Al", 0.4943, 0.7161, 0.0815], ["O", 0.2125, 0.0782, 0.2433], ["O", 0.1297, 0.5287, 0.2603], ["Al", 0.1506, 0.6728, 0.3249], ["Er", 0.7045, 0.591, 0.3602], ["Al", 0.9307, 0.1081, 0.9736], ["Er", 0.6384, 0.2047, 0.0447], ["Er", 0.8096, 0.0848, 0.5446], ["Er", 0.5416, 0.5941, 0.8111], ["O", 0.9516, 0.032, 0.6699], ["O", 0.0146, 0.7007, 0.2229]]}, "structure_after_r2scan": {"lattice_angstrom": [[11.131, -0.196, 0.011], [-0.196, 11.072, -0.17], [0.011, -0.17, 11.443]], "sites_fractional": [["Er", 0.5233, 0.0001, 0.2552], ["Al", 0.5199, 0.9901, 0.5174], ["Al", 0.2941, 0.1515, 0.8774], ["Al", 0.9159, 0.3318, 0.7717], ["Al", 0.2179, 0.7569, 0.001], ["O", 0.2232, 0.269, 0.4317], ["O", 0.7825, 0.3121, 0.6886], ["O", 0.3452, 0.4552, 0.3616], ["Al", 0.4232, 0.3806, 0.9717], ["Er", 0.3135, 0.7934, 0.7272], ["O", 0.205, 0.6204, 0.737], ["O", 0.7104, 0.1771, 0.409], ["Al", 0.886, 0.395, 0.9872], ["O", 0.9371, 0.7436, 0.959], ["O", 0.2967, 0.2831, 0.9608], ["O", 0.5224, 0.3357, 0.3127], ["O", 0.9197, 0.9246, 0.4425], ["O", 0.7449, 0.3926, 0.0541], ["O", 0.5741, 0.7946, 0.2611], ["Al", 0.5015, 0.0285, 0.7496], ["O", 0.4241, 0.8839, 0.4101], ["Al", 0.2571, 0.478, 0.7776], ["Al", 0.9358, 0.7528, 0.1064], ["Al", 0.2211, 0.9367, 0.2059], ["O", 0.1702, 0.3128, 0.2135], ["O", 0.4059, 0.1587, 0.7649], ["Er", 0.5903, 0.273, 0.735], ["O", 0.8969, 0.4704, 0.8527], ["O", 0.6155, 0.0857, 0.8746], ["Al", 0.4654, 0.4844, 0.2534], ["O", 0.1461, 0.8775, 0.0806], ["Al", 0.887, 0.8385, 0.851], ["Al", 0.9751, 0.543, 0.4698], ["O", 0.159, 0.1277, 0.5855], ["O", 0.4197, 0.6395, 0.2134], ["O", 0.4192, 0.9534, 0.6318], ["O", 0.3877, 0.4992, 0.8783], ["Er", 0.3381, 0.2025, 0.5721], ["O", 0.3042, 0.0261, 0.9679], ["Er", 0.1853, 0.4357, 0.0508], ["O", 0.7187, 0.9863, 0.2585], ["Al", 0.7029, 0.5431, 0.0975], ["O", 0.1429, 0.6226, 0.0203], ["Al", 0.2754, 0.848, 0.4538], ["Al", 0.7021, 0.8559, 0.3414], ["O", 0.7023, 0.3985, 0.4683], ["O", 0.9919, 0.424, 0.0968], ["O", 0.4708, 0.1186, 0.4241], ["O", 0.9182, 0.8884, 0.1916], ["Al", 0.0935, 0.1706, 0.1895], ["Al", 0.4096, 0.92, 0.0081], ["O", 0.3773, 0.7567, 0.0038], ["O", 0.0325, 0.6941, 0.4447], ["O", 0.655, 0.9238, 0.4723], ["O", 0.2028, 0.8543, 0.5858], ["O", 0.5563, 0.3285, 0.9159], ["Al", 0.5847, 0.2682, 0.4332], ["Er", 0.0132, 0.8527, 0.5923], ["O", 0.0753, 0.4235, 0.4747], ["O", 0.607, 0.0875, 0.6381], ["O", 0.62, 0.4845, 0.6973], ["O", 0.6016, 0.6342, 0.021], ["O", 0.0702, 0.116, 0.0447], ["O", 0.0315, 0.2761, 0.6882], ["O", 0.8966, 0.4932, 0.3344], ["Er", 0.4352, 0.5039, 0.5555], ["O", 0.502, 0.1485, 0.1427], ["O", 0.2934, 0.6924, 0.4122], ["Al", 0.6271, 0.9304, 0.915], ["Al", 0.1338, 0.9772, 0.9456], ["Al", 0.7476, 0.4447, 0.6126], ["O", 0.305, 0.3892, 0.6571], ["O", 0.1829, 0.8318, 0.8699], ["O", 0.9673, 0.9715, 0.9028], ["O", 0.5079, 0.313, 0.5651], ["O", 0.5647, 0.8973, 0.0541], ["O", 0.8589, 0.5477, 0.57], ["Al", 0.0865, 0.2638, 0.5291], ["Al", 0.8494, 0.0293, 0.1899], ["Al", 0.4487, 0.7223, 0.3504], ["Er", 0.3599, 0.2429, 0.2479], ["O", 0.4432, 0.6563, 0.6872], ["O", 0.9431, 0.2066, 0.4822], ["O", 0.1357, 0.4367, 0.8685], ["Er", 0.8533, 0.2905, 0.3564], ["O", 0.3706, 0.9146, 0.168], ["O", 0.9005, 0.2497, 0.9065], ["O", 0.95, 0.7565, 0.7344], ["O", 0.3995, 0.4086, 0.1233], ["O", 0.7316, 0.8432, 0.8508], ["O", 0.6251, 0.5229, 0.2263], ["O", 0.942, 0.1552, 0.2408], ["Al", 0.9756, 0.5413, 0.2066], ["Al", 0.1914, 0.4075, 0.3557], ["Al", 0.9479, 0.8109, 0.3358], ["Er", 0.0422, 0.6175, 0.8437], ["O", 0.8465, 0.6121, 0.1281], ["O", 0.802, 0.7408, 0.3487], ["O", 0.172, 0.8548, 0.3305], ["O", 0.1537, 0.0921, 0.8257], ["O", 0.4767, 0.9025, 0.8472], ["O", 0.802, 0.0872, 0.0554], ["O", 0.5334, 0.6229, 0.4345], ["Al", 0.0643, 0.1191, 0.7049], ["Al", 0.5066, 0.732, 0.112], ["O", 0.2126, 0.0878, 0.2403], ["O", 0.1321, 0.5316, 0.2733], ["Al", 0.1537, 0.6824, 0.3312], ["Er", 0.7107, 0.5728, 0.3833], ["Al", 0.9318, 0.1099, 0.9691], ["Er", 0.6426, 0.2071, 0.0314], ["Er", 0.8059, 0.0633, 0.5344], ["Er", 0.5473, 0.6069, 0.8268], ["O", 0.9416, 0.0215, 0.6695], ["O", 0.0224, 0.7042, 0.2282]]}, "run_times": ["r²SCAN and HSE06 on the channel's crystal in our DFT code (8 atoms): 46 s on 16 vCPUs (Intel Xeon).", "melt and quench of the insulator on the channel with PET-MAD, 10 runs (250 atoms): 1,013 to 1,496 s each on 16 vCPUs (AMD EPYC, Intel Xeon).", "r²SCAN relaxation of the stack in our DFT code, 10 runs (250 atoms): 264 to 833 s each on 16 vCPUs (AMD EPYC, Intel Xeon).", "melt, quench and vibrations of the glass with PET-MAD, on its energy's gradient, 6 runs (115 atoms): 2,945 to 4,943 s each on 4 vCPUs (AMD EPYC).", "r²SCAN relaxation of the glass in our DFT code, 6 runs (115 atoms): 120 to 340 s each on 16 vCPUs (AMD EPYC, Intel Xeon).", "levels of the glass in our DFT code, once with HSE06 and twice with dielectric-dependent PBE0, 6 runs (115 atoms): 183 to 378 s each on 16 vCPUs (AMD EPYC, Intel Xeon)."]}